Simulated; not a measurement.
{"film": "amorphous In–Ga–Zn oxide (In:Ga:Zn = 1:2:1)", "defect": "one H in an oxygen vacancy", "method": "Plane-wave PAW DFT in VASP 6.6.1, with the potentials In_d, Ga_d_GW, Zn, O and H, at 450 eV, in a periodic amorphous cell of about 72 metal atoms, made self-consistent at the one k-point (¼, ¼, ¼). Each run begins with a rough one in PBEsol, which in a charged cell gives a BRMIX warning, as it starts from neutral atoms. Every run is a single point at a structure that r²SCAN relaxed in our DFT code, in a cell that a learned potential had quenched. A defect's structure is a minimum from a search about one site. It needn't be the lowest there, nor its charge the stable one. The cell has one defect for about 100 O, and a uniform background cancels any charge. Its O are matched to the perfect film's by the least movement, which also names any vacant site, and a distance from the defect is from the nearest of that site and its H. r²SCAN and LAK are meta-GGAs, and HSE06 is a screened hybrid. A quadrupole coupling, as NMR sees it, is C_Q = eQV_zz/h, where V_zz is the largest principal value in size of the electric field gradient at the nucleus, with the atoms at rest and no spin. η is that tensor's asymmetry, from 0 to 1, and near 1 the sign of C_Q means little. Q is 2.85783 for ²H, −25.58 for ¹⁷O, 772 for ¹¹⁵In, 107 for ⁷¹Ga and 122 for ⁶⁷Zn, in mb (Pyykkö, Mol. Phys. 116, 1328, 2018), the last good to 8%. The cores are frozen, so their polarisation is left out. The atoms described are any H, any hydroxyl's O, the nearest metal to any H on metal and, where electrons are trapped, the nearby metal or pair of metals whose spheres gain most s electrons in r²SCAN. Beside an H, those must also match the metals that hold the electrons in our DFT code. If that leaves no O or no metal, the most changed one is added, which is that within 4 Å whose 1s level the defect moves most, up or down. In, Ga and Zn count as bonded to O within 2.65, 2.35 and 2.5 Å, and to H within 2.45, 2.2 and 2.25, and H to O within 1.3.", "film's_making": "The film is modelled by 8 cubic, periodic and stoichiometric cells of 171 atoms, with no surface and no hydrogen of their own. A learned potential cooled each from a melt, at 10 K/ps from 1,900 to 700 K, at no pressure. r²SCAN relaxed the cells to zero pressure, though a cube keeps a shear stress of about 1 GPa, and aged them: it put a vacancy (neutral, and +2) or a proton at each O, or a hydride beside each metal atom, relaxed, undid that and relaxed again, and kept any form that was over 0.04 eV lower with no O–O or metal–metal bond. A wider search can still find lower ones. A sputtered or ALD film isn't made so, and its structure may differ.", "known_errors": "Against PySCF's r²SCAN with all electrons in 11 small molecules, the gradients at In, Ga and Zn were on average 10 to 12% too small with the usual potentials, and 2 to 4% with semicore ones, which free the next s and p shells. With either they were about 4% too small at O, and 3% too large at H. In four cells of amorphous InGaZnO₄, semicore potentials raised In's by 10%, Ga's by 9% and Zn's by 4%. No value here is corrected for that. In five defects' cells with the usual potentials, a cutoff of 600 eV or four k-points moved an element's in r²SCAN by under 1% on average. No larger cell was tried, and no second code has repeated a film.", "lab_check": "Against seven measured couplings of Zn, Ga and O in crystalline oxides and hydroxides, r²SCAN's median miss was 20%, which misses our bar of 15%, LAK's 20% and HSE06's 18%. r²SCAN's were 20 to 26% too small at three Ga, 43% at the one Zn, and up to 17% too large at three O. With semicore potentials, which we tried afterwards, its median miss was 18%. We found none at In or H, or in a film.", "series": "Quadrupole couplings: single H atoms in oxygen vacancies in amorphous In–Ga–Zn oxide (In:Ga:Zn = 1:2:1)", "cell": {"name": "cell 3, site 118", "atoms_with_no_defect": "In18 Ga36 Zn18 O99", "side_Å": 12.83, "film's_density_g/cm³": 5.66}, "charge": "+1", "hydrogen_is": "H on metal", "metals_about_the_vacant_site_in_the_perfect_film": "InGaZn", "atoms_within_4_Å_of_the_defect_or_described_below,_by_their_numbers_in_this_cell,_xyz_in_Å": "the vacant site: 0.13 0.16 0.13; H 170: 0.00 0.00 0.00; Ga 49: 1.03 0.16 -1.27; Zn 62: -1.46 -0.20 1.14; O 97: 2.29 1.47 -0.91; O 87: -2.46 1.28 -0.45; O 96: 0.35 1.09 2.81; O 160: 0.14 0.52 -2.83; O 105: -0.45 -1.63 2.34; O 110: 2.00 -1.36 -1.58; In 13: 1.17 2.92 0.10; O 164: -2.84 -1.39 0.41; O 86: -0.24 3.04 -1.47; Zn 69: 0.72 -2.96 1.56; O 127: 3.51 -0.18 0.98; Ga 32: 0.53 -0.56 3.55; Zn 54: -3.32 -0.32 -1.15; O 159: -2.56 0.91 2.34; O 140: -0.23 -3.64 -0.13; Ga 52: -2.02 2.63 -1.62; Ga 44: -0.90 -0.76 -3.53; O 165: -0.15 3.65 1.44; O 84: 2.55 -2.71 0.89; In 7: 1.17 -3.28 -1.71; O 93: -2.57 -0.87 -2.86; O 113: -0.19 -2.43 -3.12; O 130: 2.69 2.80 1.62", "about_this_form": ["The film doesn't go back once this defect is undone, so its changes include a lasting rearrangement."], "nuclei": [{"nucleus": "²H of atom 170", "is": "an H on metal", "neighbours_(and_how_many_O_each_metal_has)": "Ga at 1.64 Å (3 O), Zn at 1.86 Å (4 O); nearest O at 2.81 and 2.87 Å", "C_Q_MHz": {"r²SCAN": 0.082, "LAK": 0.084, "HSE06": 0.085}, "η": {"r²SCAN": 0.03, "LAK": 0.03, "HSE06": 0.04}}, {"nucleus": "¹⁷O of atom 97", "is": "the most changed O within 4 Å", "neighbours_(and_how_many_O_each_metal_has)": "Ga at 1.85 Å (3 O), In at 2.10 Å (5 O), In at 2.22 Å (6 O)", "from_the_defect_Å": 2.73, "in_the_perfect_film": "Ga at 1.86 Å (4 O), In at 2.16 Å (6 O), In at 2.17 Å (6 O)", "moved_from_there_Å": 0.07, "in_the_perfect_film_in_r²SCAN": {"C_Q_MHz": 3.75, "η": 0.47}, "C_Q_MHz": {"r²SCAN": 3.92, "LAK": 3.75, "HSE06": 4.07}, "η": {"r²SCAN": 0.57, "LAK": 0.57, "HSE06": 0.57}}, {"nucleus": "⁷¹Ga of atom 49", "is": "the nearest metal to an H on metal", "neighbours": "O at 1.83, 1.83 and 1.85 Å; H at 1.64 Å; nearest metal In at 3.09 Å", "from_the_defect_Å": 1.64, "in_the_perfect_film": "O at 1.82, 1.82, 1.84 and 1.86 Å; nearest metal In at 2.80 Å", "moved_from_there_Å": 0.19, "in_the_perfect_film_in_r²SCAN": {"C_Q_MHz": 9.8, "η": 0.96}, "C_Q_MHz": {"r²SCAN": 3.8, "LAK": 3.7, "HSE06": 4.0}, "η": {"r²SCAN": 0.53, "LAK": 0.52, "HSE06": 0.56}}], "other_atoms_within_4_Å": {"columns": "the atom (and its neighbours), its distance from the defect in Å, C_Q in MHz in the perfect film in r²SCAN, the same here in r²SCAN, LAK and HSE06, and η here in r²SCAN", "rows": ["Zn 62 (4 O and 1 H, was 5 O) 1.86 -18.4 13.1 13.3 13.4 0.57", "O 87 (InGaZn2) 2.81 3.61 2.70 2.52 2.81 0.86", "O 96 (InGaZn, was In2GaZn) 2.85 -2.87 2.96 2.71 3.13 0.86", "O 160 (Ga2Zn) 2.88 4.96 4.71 4.45 4.85 0.68", "O 105 (GaZn3) 2.89 1.75 0.89 0.81 0.96 0.52", "O 110 (In2Ga) 2.89 4.92 4.66 4.35 4.89 0.17", "In 13 (5 O, was 6 O) 2.95 268 355 351 372 0.49", "O 164 (InZn3) 3.19 -1.59 -1.72 -1.67 -1.75 0.45", "O 86 (InGa2) 3.31 5.03 5.42 5.13 5.59 0.56", "Zn 69 (4 O) 3.42 14.9 18.9 19.1 19.4 0.68", "O 127 (InGa2) 3.51 5.49 5.73 5.34 5.96 0.61", "Ga 32 (4 O) 3.52 7.0 7.9 7.9 8.1 0.76", "Zn 54 (4 O) 3.53 21.1 19.8 20.2 20.2 0.73", "O 159 (In2Zn2) 3.56 1.44 1.46 1.45 1.45 0.57", "O 140 (In3Zn) 3.65 -2.71 -2.76 -2.53 -2.93 0.25", "Ga 52 (4 O) 3.69 20.1 22.0 22.1 22.9 0.35", "Ga 44 (4 O) 3.72 -11.8 -13.8 -13.7 -14.3 0.55", "O 165 (In2Ga2) 3.74 3.27 2.31 2.18 2.42 0.58", "O 84 (InGa2Zn) 3.82 4.24 4.45 4.24 4.53 0.51", "In 7 (5 O) 3.88 170 226 224 236 0.70", "O 93 (Ga2Zn) 3.94 5.19 4.40 4.08 4.59 0.30", "O 113 (InGa2Zn, was InGa2) 3.95 4.83 4.17 3.87 4.40 0.67", "O 130 (InGaZn2) 3.97 1.60 2.61 2.49 2.70 0.27"]}, "run_times": ["r²SCAN ground state, with core levels and field gradients, in VASP, 2 runs (171 atoms): 606 to 829 s each on 16 vCPUs (Intel Xeon).", "LAK ground state, with core levels and field gradients, in VASP (171 atoms): 1,094 s on 16 vCPUs (AMD EPYC).", "HSE06 ground state, with core levels and field gradients, in VASP (171 atoms): 2,836 s on 16 vCPUs (AMD EPYC)."]}